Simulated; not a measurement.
{"material": "amorphous W₄₅Al₂₅Hf₁₅Si₁₅", "nominal_atomic_percent": {"Al": 25.0, "Hf": 15.0, "Si": 15.0, "W": 45.0}, "how_its_cells_were_made": "The learned potential PET-MAD-S 1.6 cooled 6 melts of about 100 atoms (starting temperature 3100 to 3400 K) at 34 to 37 K/ps, with its pressure corrected to DFT's, to 45% of their starting temperature, and then to 300 K in a few ps. VASP, in r²SCAN at one k-point, without spin, then relaxed each glass's atoms and volume at 0 K. So fast a quench leaves more disorder than a real glass has, and the composition may really crystallise or unmix.", "cell": "Number 3 of 6. One cell's values scatter about the glass's.", "atoms_in_the_cell": {"Al": 24, "Hf": 15, "Si": 15, "W": 44}, "structure": {"method": "A learned potential's quench, relaxed in r²SCAN by VASP.", "cubic_cell_side_angstrom": 11.697, "positions_angstrom": {"Al": [[0.76, 7.46, 5.25], [1.47, 10.44, 0.35], [10.47, 10.27, 11.08], [2.71, 0.55, 5.0], [2.83, 5.92, 6.21], [10.38, 6.75, 3.61], [7.32, 10.82, 8.56], [11.13, 0.09, 8.61], [0.84, 2.52, 4.07], [9.14, 9.98, 6.09], [6.75, 1.7, 8.36], [9.15, 6.73, 8.76], [7.46, 7.33, 4.78], [10.83, 1.07, 0.06], [11.52, 3.58, 0.94], [5.17, 6.3, 1.88], [9.29, 1.94, 7.78], [2.68, 8.8, 7.41], [9.39, 8.5, 1.17], [1.69, 3.24, 10.99], [4.04, 2.54, 11.67], [6.35, 10.82, 11.1], [10.34, 4.98, 10.16], [1.2, 4.47, 8.32]], "Hf": [[4.94, 4.47, 7.42], [3.02, 10.55, 2.8], [7.48, 0.46, 5.83], [0.6, 8.18, 1.82], [8.75, 3.33, 0.41], [8.08, 9.88, 3.34], [3.95, 8.95, 0.74], [11.1, 10.9, 2.33], [1.6, 1.37, 1.44], [0.26, 7.0, 8.16], [2.19, 11.65, 7.59], [3.87, 2.15, 3.18], [5.47, 5.17, 4.49], [3.05, 7.34, 3.61], [5.19, 8.98, 9.3]], "Si": [[9.4, 0.31, 4.12], [6.44, 9.6, 5.48], [3.08, 10.36, 10.12], [5.87, 10.56, 1.91], [2.68, 6.67, 0.98], [11.66, 0.21, 5.77], [3.82, 6.77, 8.54], [2.7, 4.56, 4.08], [5.34, 3.24, 9.66], [10.68, 9.1, 4.28], [6.14, 2.38, 4.41], [8.2, 3.31, 3.27], [3.88, 9.53, 5.15], [10.65, 4.19, 3.33], [4.82, 6.99, 11.05]], "W": [[9.84, 9.33, 8.57], [6.41, 6.42, 9.26], [9.98, 2.52, 5.23], [5.97, 3.55, 1.94], [7.49, 3.27, 6.33], [0.93, 5.68, 11.29], [2.66, 3.12, 6.13], [3.26, 4.38, 1.63], [6.63, 1.79, 11.25], [2.33, 7.78, 10.37], [0.93, 5.53, 2.57], [1.32, 10.01, 4.7], [8.54, 11.26, 0.83], [4.99, 10.82, 7.2], [5.09, 7.52, 6.46], [10.8, 7.67, 10.68], [10.1, 4.5, 7.4], [8.88, 5.11, 4.88], [3.45, 4.95, 10.19], [0.75, 9.65, 9.41], [5.58, 8.45, 3.39], [4.57, 0.66, 9.52], [10.32, 1.85, 2.48], [4.73, 1.56, 6.45], [0.04, 9.54, 6.82], [6.01, 4.78, 11.48], [7.44, 8.44, 7.52], [8.73, 0.67, 10.13], [7.45, 5.79, 6.93], [7.92, 4.08, 9.2], [11.13, 2.58, 9.57], [0.28, 4.9, 5.47], [7.8, 5.75, 2.38], [0.22, 2.36, 7.03], [1.65, 0.75, 10.23], [2.94, 2.6, 8.78], [8.08, 8.86, 10.36], [8.27, 6.29, 11.28], [5.35, 11.51, 4.21], [3.99, 0.03, 0.51], [7.15, 1.08, 2.45], [9.86, 7.37, 6.19], [10.3, 5.9, 1.12], [6.75, 8.4, 0.87]]}}, "density": {"method": "The volume that VASP's r²SCAN gave after the learned potential's quench.", "known_error": "Against 31 measured amorphous metals it was 3% high on average, and its root-mean-square error in a change was 9%.", "g_per_cm3": 12.3}, "resistivity": {"method": "Calculated by the Kubo–Greenwood formula, in r²SCAN without spin, by our plane-wave PAW DFT code, at 500 eV on a shifted 3×3×3 mesh. The formula's delta function is broadened to a half-width of 0.1 eV at 1/e of its height. The conductivity is averaged over the axes. The structure is VASP's relaxed one, with no thermal motion, so the temperature enters only by the Fermi function. Spin–orbit coupling, localisation beyond the cell, and a real sample's impurities, voids and surfaces are left out.", "known_error": "It narrowly missed our bar on 93 measured amorphous metals with under 40% of Mn, Fe and Co. It was about 10% low on average, and the root-mean-square error of the logarithm was 26% (32% among films), against 53% for one constant. By a split made afterwards, the 71 that are based on transition metals give 21% against 28%, with 83% of clearly different pairs in the right order, where our bar is 85%. All ten that measure over 300 µΩ cm came out at 0.4 to 0.7 of that. Only one of the 93 held nitrogen, and none was a boride or phosphide of an early transition metal.", "cautions": ["Some of these results are doubtful; see the notes after them."], "at_300_k_microohm_cm": 208.0, "at_other_broadenings_microohm_cm": {"0.05 eV": 200.0, "0.2 eV": 195.0, "0.4 eV": 189.0}, "notes_on_the_results": {"cautions": ["In this cell, the program found no broadening at which the conductivity is level at 300 K.", "The ten checked alloys that were calculated at over 200 µΩ cm came out at 0.5 to 1.4 of their measured values, and mostly too low."]}}, "density_of_states": {"method": "Our sums over the same levels, in r²SCAN without spin, by our plane-wave PAW DFT code, each broadened by exp(−x²/s²) with s = 0.15 eV, and counting both spins.", "known_error": "It wasn't checked against measurements. A measured Sommerfeld coefficient is larger than the bare one, by the electrons' coupling to vibrations and spins.", "at_the_fermi_level_per_ev_and_atom": 0.49}, "run_times": ["r²SCAN ground state and Kubo–Greenwood sums in our DFT code (98 atoms): 222 s on 16 vCPUs (AMD EPYC)."]}